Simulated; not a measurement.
{"formula": "Cu2CdGeTe2Se2", "space_group": "C2", "property": "orbital make-up of the electronic states", "method": {"name": "r²SCAN+rVV10, with Löwdin's projections of the states", "program": "our DFT code", "known_error": "In our tests on 61 crystals, our DFT code and VASP agreed within 0.05 eV on a centre and 1 point on a share nine times in ten, but another choice of orbitals often changes a share by 10 to 60% of itself, and typically moves a centre by 0.1 eV, or by 0.3 for an early metal's d and 0.7 for a metal's p."}, "notes": ["Our DFT code projects the states on free atoms' orbitals, made orthogonal by Löwdin's method, and our own script averages over energy, so counts and shares are approximate.", "A shell's centre is the mean energy of the middle 80% of its filled states, over all its element's atoms, and its marks are the means around their 10% and 90% points. Its count includes its share of the bonds, so a formally empty shell has one too.", "In our tests against measurement (in arXiv:1505.05245 and arXiv:2007.11150), r²SCAN put the d states of Zn and Cd 1.6 to 3.2 eV too high.", "Energies are from the valence-band top, and states are counted down to −12 eV, or −17 for Cd 4d, Ge 4s, Ge 4p, Te 5s, Te 5p and Se 4p. A shell may have gaps between its marks, so its centre is a mean and needn't be a level. Weight in a distant band can pull a mark far out, and the centre too.", "The shares of the highest filled and the lowest empty state are means over any states that are degenerate with them. Those within 0.3 eV can differ, since a flatter band nearby can outweigh that state.", "The rest of the states lies in shells that aren't named, such as most elements' outer s, or in no orbital, as between the atoms. Most metals' empty p shells aren't projected on, so their neighbours' counts and shares take in part of that weight.", "These states are calculated without spin–orbit coupling, which would split Se 4p and Te 5p, and could mix or swap the make-up of the band edges.", "The remaining notes are on the crystal's structure and ground state.", "The ground state's two gaps alone don't show whether spin–orbit coupling has inverted the bands.", "r²SCAN+rVV10 puts Cu's and Ag's filled d levels too high, so such a compound's gap is typically 0.6 to 1.1 eV too narrow, and can close."], "values": {"filled_shells": {"Cu 3d": {"electrons_per_atom": 9.8, "centre_eV": -2.25, "lower_mark_eV": -3.7, "upper_mark_eV": -1.1}, "Cd 4d": {"electrons_per_atom": 10.0, "centre_eV": -9.11, "lower_mark_eV": -9.3, "upper_mark_eV": -8.9}, "Ge 4s": {"electrons_per_atom": 1.4, "centre_eV": -9.85, "lower_mark_eV": -14.5, "upper_mark_eV": -5.4}, "Ge 4p": {"electrons_per_atom": 2.3, "centre_eV": null, "lower_mark_eV": null, "upper_mark_eV": -1.9}, "Te 5s": {"electrons_per_atom": 1.8, "centre_eV": -11.76, "lower_mark_eV": -12.4, "upper_mark_eV": -6.8}, "Te 5p": {"electrons_per_atom": 4.6, "centre_eV": -3.24, "lower_mark_eV": -5.8, "upper_mark_eV": -0.8}, "Se 4p": {"electrons_per_atom": 4.7, "centre_eV": -3.82, "lower_mark_eV": -6.2, "upper_mark_eV": -1.1}}, "shares_within_0.3_eV_of_the_valence_band_top_percent": {"Cu 3d": 36, "Te 5p": 32, "Se 4p": 26, "Ge 4p": 1, "Te 5s": 1, "Cd 4d": 1, "the rest": 3}, "shares_within_0.3_eV_of_the_conduction_band_bottom_percent": {"Te 5p": 26, "Ge 4s": 21, "Se 4p": 19, "Cu 3d": 7, "Te 5s": 4, "Ge 4p": 1, "the rest": 22}, "shares_of_the_highest_filled_state_percent": {"Cu 3d": 35, "Te 5p": 30, "Se 4p": 30, "Te 5s": 1, "Ge 4p": 1, "Cd 4d": 1, "the rest": 2}, "shares_of_the_lowest_empty_state_percent": {"Te 5p": 19, "Ge 4s": 16, "Se 4p": 12, "Te 5s": 9, "Cu 3d": 6, "the rest": 37}}, "structure": {"cell": {"a": 12.835, "b": 5.953, "c": 5.943, "beta": 116.65}, "sites": [["Cu", "4c", 0.2498, 0, 0.2764], ["Cd", "2a", 0, 0.4912, 0], ["Ge", "2b", 0, 0.0285, 0.5], ["Te", "4c", 0.1401, 0.7749, 0.8708], ["Se", "4c", 0.1336, 0.2421, 0.3976]], "relaxed_in": "r²SCAN+rVV10", "starting_structure": "a calculated one from the Open Quantum Materials Database"}, "ground_state": {"method": "r²SCAN+rVV10", "program": "our DFT code", "energy_above_hull_meV_per_atom": 21, "magnetic_order": "none"}, "notes_on_the_results": {"notes": ["Part of Ge 4p lies far down, among the s bands, which pull its lower mark down to −13.0 eV, and can pull its centre too, which comes out at −5.53 eV, so neither is given as a value."]}, "run_times": {"this_property": ["Our DFT code, r²SCAN+rVV10 single point with density of states (8 atoms, 6×6×6 k-mesh, 11×11×11 k-mesh for the density of states): 55 s on 16 vCPUs (AMD EPYC)."]}}